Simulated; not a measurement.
{"formula": "NaBaLaCl6", "space_group": "P-31c", "property": "band gap", "method": {"name": "HSE06, without phonons or spin–orbit coupling, but for the values that name the coupling", "program": "dft"}, "notes": ["HSE06's band edges were sought on its k-mesh, at points where the ground state's bands lie at or near their edges, and where its own levels pointed to a narrower gap. So a place that symmetry doesn't fix is usually taken from those bands, and is only rough.", "Coordinates of k are in the reciprocal axes of the conventional cell."], "structure": {"cell": {"a": 7.142, "c": 13.08}, "sites": [["Na", "2c", "1/3", "2/3", 0.25], ["Ba", "2b", 0, 0, 0], ["La", "2d", "2/3", "1/3", 0.25], ["Cl", "12i", -0.0025, 0.3549, 0.6312]], "relaxed_in": "r²SCAN+rVV10", "starting_structure": "a calculated one from the Alexandria database"}, "values": {"band_gap_eV": 6.64, "gap_type": "indirect", "valence_top_at": "near k = (0.28, 0, 0)", "conduction_bottom_at": "M", "least_direct_gap_eV": 6.69, "least_direct_gap_at": "M", "band_gap_with_spin_orbit_eV": 6.56}, "ground_state": {"method": "r²SCAN+rVV10", "program": "dft", "energy_above_hull_meV_per_atom": 106, "band_gap_eV": 5.27, "magnetic_order": "none"}, "notes_on_the_results": {"notes": ["At their nearest, the two edges' k-points lie 0.23 Å⁻¹ apart.", "The gap with spin–orbit coupling is HSE06's, less the 0.08 eV that the coupling takes from the gap in r²SCAN on this structure."], "on_the_method": {"known_error": "In our tests on 19 halides to which it gave over 6 eV, HSE06 was 2 eV narrower than the measured gap on average."}}, "run_times": {"this_property": ["HSE06 single point with band energies (18 atoms, 12 k-points, bands at 3 k-points): 52 s on 16 vCPUs (Intel Xeon).", "r²SCAN single point, 2 runs (18 atoms): 21 s (32 k-points) and 30 s (75 k-points) on 4 vCPUs (Intel Xeon).", "r²SCAN single point with band energies, 2 runs (18 atoms, 32 k-points): 5 s (bands at 26 k-points) and 11 s (bands at 19 k-points) on 16 vCPUs.", "r²SCAN+SOC single point with band energies (18 atoms, 32 k-points, with a search for the band edges over many further k-points): 40 s on 16 vCPUs (Intel Xeon).", "Together these used 32 vCPU-minutes.", "Of these, the runs added for a study of the band edges with spin–orbit coupling (methods run: r²SCAN, r²SCAN+SOC) used 18 vCPU-minutes.", "A calculation may also rest on runs that weren't added for it."]}}